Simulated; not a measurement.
{"formula": "ThOTe", "space_group": "P4/nmm", "property": "the gap, split-off energies, and Rashba and valley splittings of an insulator", "method": {"name": "a study of the band edges with spin–orbit coupling, starting from the crystal as relaxed in r²SCAN", "program": "dft", "settings": {"functional": "r2SCAN"}, "run_in": "r²SCAN with spin–orbit coupling", "as_run": ["The DFT code calculated the crystal again in r²SCAN with spin–orbit coupling, self-consistently and with no atom moved."], "in_general": "The DFT code finds the band edges self-consistently with spin–orbit coupling, on the ground state's structure. A Rashba or other linear coefficient is half the slope at which the spins' branches part, from where time reversal joins them. In r²SCAN, split-off energies lie typically 5% under the measurements in Carrier and Wei (arXiv:cond-mat/0403409). One giant Rashba splitting matches Sakano's photoemission (arXiv:1205.3005). The gaps are too narrow. The DFT code gives the levels and spins. Our own scripts take their differences and slopes, and take the crystal field out of a split-off energy by Hopfield's model."}, "notes": ["The DFT code calculated the crystal again in r²SCAN with spin–orbit coupling, self-consistently and with no atom moved.", "The crystal has an inversion, which with time reversal keeps every level twofold, so no band's spins are split."], "values": {"band_gap_with_spin–orbit_coupling_in_r²SCAN_in_eV": 0.79, "split-off_energy_of_the_valence_edge_in_r²SCAN_in_eV": null, "spin_splitting_at_the_valence_edge_in_r²SCAN_in_meV": 0, "linear_coefficient_of_the_valence_edge's_spin_splitting_in_r²SCAN_in_eV_Å": 0, "share_of_Rashba's_pattern_in_the_valence_edge's_spins_in_r²SCAN_in_%": 0, "share_of_the_valence_edge's_spins_on_one_axis_in_r²SCAN_in_%": null, "overall_share_of_the_valence_edge's_spins_on_one_axis_in_r²SCAN_in_%": null, "split-off_energy_of_the_conduction_edge_in_r²SCAN_in_eV": null, "spin_splitting_at_the_conduction_edge_in_r²SCAN_in_meV": 0, "linear_coefficient_of_the_conduction_edge's_spin_splitting_in_r²SCAN_in_eV_Å": 0, "share_of_Rashba's_pattern_in_the_conduction_edge's_spins_in_r²SCAN_in_%": 0, "share_of_the_conduction_edge's_spins_on_one_axis_in_r²SCAN_in_%": null, "overall_share_of_the_conduction_edge's_spins_on_one_axis_in_r²SCAN_in_%": null, "valley_splitting_of_the_valence_edge_in_r²SCAN_in_meV": 0}, "structure": {"origin_choice": 2, "cell": {"a": 4.041, "c": 8.969}, "sites": [["Th", "2c", 0.25, 0.25, 0.1466], ["O", "2a", 0.75, 0.25, 0], ["Te", "2c", 0.25, 0.25, 0.6724]], "relaxed_in": "r²SCAN", "starting_structure": "a measured one from the Crystallography Open Database"}, "notes_on_the_results": {"notes": ["Band gap with the coupling: 0.79 eV, direct, at Γ, against 1.10 eV without it.", "Without the coupling, neither edge is a threefold level that lies clear of the other bands, so no split-off energy is given."]}, "run_times": {"this_calculation": ["r²SCAN+SOC single point with band energies (6 atoms, 64 k-points, with a search for the band edges over many further k-points): 6 s on 16 vCPUs (AMD EPYC)."]}}